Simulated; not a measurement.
{"formula": "Ho3AlC", "space_group": "Pm-3m", "property": "electric field gradients and quadrupole couplings", "method": {"name": "r²SCAN", "program": "our DFT code", "known_error": "In our tests on 74 crystals, 83 quadrupole couplings of various elements lay typically 10% from the measured ones, and within 25% four times in five, though small ones can be far off."}, "notes": ["The gradients are for atoms at rest. Vzz is the tensor's principal value of largest size.", "In our tests on five metals of lanthanides with 4f in the core, each relaxed in both codes, our DFT code's and VASP's gradients at atoms other than the lanthanide and Pt differed by up to a quarter, and small ones and their asymmetries by more.", "The remaining notes are on the crystal's structure and ground state.", "Ho is calculated as trivalent, with its 4f electrons held in the core, so their moment and levels are left out. Its PAW file is pslibrary's, regenerated with an added f projector that was set by agreement with VASP."], "caution": "The crystal's structure or ground state is in some doubt; see the notes after the results.", "values": {"sites": {"Ho": {"Vzz_1e21_V_per_m2": null}, "Al": {"Vzz_1e21_V_per_m2": 0.0}, "C": {"Vzz_1e21_V_per_m2": 0.0}}}, "structure": {"cell": {"a": 4.839}, "sites": [["Ho", "3c", 0, 0.5, 0.5], ["Al", "1a", 0, 0, 0], ["C", "1b", 0.5, 0.5, 0.5]], "relaxed_in": "r²SCAN", "starting_structure": "a calculated one from the Materials Project"}, "ground_state": {"method": "r²SCAN", "program": "our DFT code", "energy_above_hull_meV_per_atom": 0, "magnetic_order_without_4f_moments": "none"}, "notes_on_the_results": {"notes": ["In 10²¹ V/m², Vzz comes out as −48.6 (asymmetry 0.00) at Ho. That isn't given as a value, since the 4f electrons are frozen as a round shell, which leaves out their own gradient.", "The remaining notes are on the crystal's structure and ground state.", "The ground state's bands, in r²SCAN, touch or overlap only slightly, and that functional can close a real gap."]}, "run_times": {"this_property": ["Our DFT code, r²SCAN single point with electric field gradients, 2 runs (5 atoms): 5 s (13×13×13 k-mesh) and 7 s (3,456 k-points) on 4 vCPUs (AMD EPYC)."]}}